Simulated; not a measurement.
{"formula": "Ca3AsN", "space_group": "Pnma", "property": "point defect", "of": {"defect": "As vacancy"}, "method": {"name": "r²SCAN supercell at one k-point, searched from several starting structures in PBEsol, corrected for its size, and set against HSE06's band edges", "program": "VASP 6.6.1, with our DFT code for the band edges and the permittivity, and pydefect 0.10.1 for the correction", "known_error": "Seven anion vacancies' levels were 0.6 eV from measured ones on average; formation energies were 0.5 eV off for Schottky and Frenkel pairs, nearly all in halides, and a like calculation of neutral oxygen vacancies was 0.8 eV off."}, "notes": ["Charges from +3 to +1 were calculated, in a supercell of 60 atoms whose images lie 9.5 Å apart. There, at one mean-value k-point, away from Γ, VASP relaxed six defect structures with PBEsol, and then, with r²SCAN, the best at each charge that the defect held. A relaxation stops, often at its first step in the second functional, once it is predicted to gain under 4 meV more in the first or 8 meV in the second, and that gain is counted. One that runs out of steps may have up to 50 meV left. The size correction (after Kumagai and Oba) uses a static permittivity of 23 to 26 by axis.", "The remaining notes are on the crystal's structure and ground state.", "The gap in r²SCAN is typically 20 to 30% too narrow, by our tests."], "caution": "Some of these results are doubtful; see the notes after them.", "values": {"host_band_gap_eV": 1.7, "stable_charges": [2, 1, 0], "further_charges_may_be_stable": true, "transition_levels": [{"charges": "+2/+1", "above_valence_band_eV": 0.49, "below_conduction_band_eV": 1.21}, {"charges": "+1/0", "above_valence_band_eV": 1.69, "below_conduction_band_eV": 0.01, "kind": "shallow donor"}], "formation_energy_with_fermi_level_at_valence_band_top_eV": {"+3": -1.09, "+2": -1.1, "+1": -0.61, "0": 1.09}, "formation_energy_with_fermi_level_in_mid_gap_eV": 0.24, "growth_for_these_energies": {"favours_the_defect": "most", "chemical_potentials_from_elements_at_0_K_eV": {"As": -3.79}, "in_equilibrium_with": ["elemental Ca", "solid Ca₂N from the Materials Project"]}, "opposite_growth": {"chemical_potentials_from_elements_at_0_K_eV": {"As": -1.43}, "in_equilibrium_with": ["N₂ gas at 1000 K and 1 bar", "solid Ca₃As₂ from our own calculations"], "adds_to_formation_energy_eV": 2.36}, "unpaired_electrons": {"+2": 1, "+1": 0}, "capture_of_a_carrier": {"charge_before": 2, "captures": "electron", "zero_phonon_line_eV": 1.21, "relaxation_energy_eV": 0.38, "mean_phonon_energy_meV": 37, "huang_rhys_factor": 10.2, "classical_barrier_to_nonradiative_capture_eV": 0.45, "emission_peak_if_radiative_eV": 0.82, "emission_width_at_300_K_eV": 0.36}}, "structure": {"cell": {"a": 6.699, "b": 9.502, "c": 6.701}, "sites": [["Ca", "4c", 0.0062, 0.25, 0.0396], ["Ca", "8d", 0.2186, 0.0204, 0.7186], ["As", "4c", 0.4834, 0.25, -0.0019], ["N", "4a", 0, 0, 0]], "relaxed_in": "r²SCAN", "starting_structure": "a measured one from the Crystallography Open Database"}, "ground_state": {"method": "r²SCAN", "program": "our DFT code", "energy_above_hull_meV_per_atom": 0, "magnetic_order": "none"}, "notes_on_the_results": {"notes": ["Aligned by the mean electrostatic potential, HSE06's valence-band top lies 0.32 eV below r²SCAN's, and its conduction-band bottom 0.13 eV above r²SCAN's, whose gap is 1.25 eV with the supercell's settings. Unless it is said below, a deep level stays put while those edges move, so its depth changes by that edge's shift.", "The level (+1/0) is shallow: no supercell had that charge, and a hydrogen-like model with a calculated band mass of 0.41 free-electron masses binds it by under 0.01 eV.", "At a charge of +2, with one unpaired electron, its 10 nearest Ca (at first 3.06 to 3.61 Å away) move about 0.15 Å outwards. At a charge of +1, its 10 nearest Ca (at first 3.06 to 3.61 Å away) move about 0.05 Å outwards.", "At a charge of +2 the defect can capture an electron from the conduction-band bottom, which frees 1.21 eV. The atoms then move, by 2.7 amu^½ Å in mass-weighted distance, and give 0.38 eV to phonons, so the emission peaks at 0.82 eV. Of that relaxation, 0.17 eV is the correction for the cell's size, mostly for the ions' polarisation beyond it. The motion and its forces are only those within the cell. By the forces that set off that motion, the phonons' mean energy is 37 meV, and so the Huang–Rhys factor is 10. That makes the band 0.28 eV wide at half its height in the cold, and 0.36 eV at 300 K. The two states' parabolas cross 0.45 eV up, which is the classical barrier to capture without light. Any error in HSE06's gap passes into these energies. Stiff modes rule the phonons' mean energy, so the Huang–Rhys factor is a lower bound. In our tests in GaN, this method's emission peaks were 0.15 to 0.9 eV too low.", "No run was made at a charge of 0, so a deeper state there isn't ruled out. No run was made at a negative charge, since the search stops where PBEsol shows no level of the defect's own for more electrons, so such a state isn't ruled out. No search was made for a distortion that traps its electron on the host's atoms, and one so light is taken to stay free.", "N₂ is taken as no richer than at 1000 K and 1 bar, and all else is at 0 K. With the Fermi level less than 0.61 eV above the valence-band top its energy is below zero, so it would form until it had pushed the Fermi level back."]}, "run_times": {"this_property": ["Our DFT code, r²SCAN single point (20 atoms, 24 k-points): 12 s on 4 vCPUs (Intel Xeon).", "Our DFT code, HSE06 single point (20 atoms, 32 k-points): 69 s on 32 vCPUs (Intel Xeon).", "Our DFT code, r²SCAN single point with band energies (20 atoms, 54 k-points, bands at 4 k-points): 23 s on 4 vCPUs (Intel Xeon).", "Our DFT code, r²SCAN DFPT Γ-point phonons, permittivity and Born charges with their ground state (20 atoms, 72 k-points, further k-points of its own for the field's response): 3.4 min on 16 vCPUs (AMD EPYC).", "pydefect, finite-size charge corrections, 11 runs: 2 to 3 s each on 4 vCPUs (AMD EPYC), summing to 24 s.", "Its runs, timed or not, include those on the perfect crystal, and any on an element, but not those behind its hull of competing phases."]}}